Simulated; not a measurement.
{"series": "The residual resistivity of amorphous Mo–Si–C with Mo:Si about 2:3", "what_changes": "the share of C", "about": "These values are gathered from the members' own records, and the series may have further members that aren't given here. A pair of members is compared in the methods that have both. The methods disagree on it if two put it in opposite orders, each by more than any stated margin, and it's otherwise too close to tell if one is within that margin. Signs are counted likewise. A percentage is null where the mean size is within the margin. Agreement between methods doesn't show that they're right.", "quantities": [{"quantity": "the residual resistivity, in µΩ·cm", "methods_and_checks": ["The Kubo–Greenwood formula on plane-wave DFT in VASP, with our own extrapolation from an added scattering rate η to none, in three glasses of about 140 atoms that a learned potential quenched, with their atoms at rest after relaxations by a learned potential and then PBEsol. The cells' scatter leaves a value unsure by several per cent or more, in all the methods alike, so close members' order is unsure. We haven't tested the size of the glass's cell, or the speed of its quench. This method missed its lab check on glasses. r²SCAN (or PBEsol, for one with moments) was off by a factor of 1.5 on average, where our limit for passing is 1.35, against the measured resistivities of 14 amorphous alloys of transition metals with Si, Al or N. It was too low for 12 of them, and sevenfold too low for the richest in Si. It also put two of Ti with Si in the wrong order, among three pairs that differ only in composition. All were of two elements, only one had N, and none had Cu, Ru, Rh, Ir, B, C, O or two transition metals."], "members": [{"member": "10.0 at.% C", "note": "In our lab check, glasses with 65% of Si or more came out too low, by up to sevenfold. Up to 4 of a cell's light atoms ended within 1.6 Å of another, and so are bonded to each other.", "r²SCAN": 300.0, "PBEsol": 278.0, "LDA": 276.0}, {"member": "25.0 at.% C", "note": "Above about 300 µΩ·cm, localisation and the functionals' too small gaps matter, so the true value may be far higher. In our lab check, glasses with 65% of Si or more came out too low, by up to sevenfold. Up to 21 of a cell's light atoms ended within 1.6 Å of another, and so are bonded to each other.", "r²SCAN": 310.0, "PBEsol": 288.0, "LDA": 288.0}], "agreement": {"margin": 10.0, "all methods": {"on_each_member's_sign": {"agree": 2, "disagree": 0}, "on_each_pair's_order": {"agree": 0, "disagree": 0, "too_close_to_tell": 1}}, "PBEsol against r²SCAN": {"on_each_member's_sign": {"agree": 2, "disagree": 0}, "on_each_pair's_order": {"agree": 0, "disagree": 0, "too_close_to_tell": 1}, "mean_difference": -22.0, "mean_absolute_difference_as_percent_of_the_mean_size": 7.2, "mean_absolute_difference_in_changes_between_members_as_percent_of_their_mean_size": null}, "LDA against r²SCAN": {"on_each_member's_sign": {"agree": 2, "disagree": 0}, "on_each_pair's_order": {"agree": 0, "disagree": 0, "too_close_to_tell": 1}, "mean_difference": -23.0, "mean_absolute_difference_as_percent_of_the_mean_size": 7.5, "mean_absolute_difference_in_changes_between_members_as_percent_of_their_mean_size": null}}}]}